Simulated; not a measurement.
{"formula": "RaNbO3", "space_group": "Pm-3m", "property": "electric field gradients and quadrupole couplings", "method": {"name": "r²SCAN", "program": "dft", "known_error": "In our tests on 74 crystals, 83 quadrupole couplings of various elements lay typically 10% from the measured ones, and within 25% four times in five, though small ones can be far off."}, "notes": ["The gradients are for atoms at rest. Vzz is the tensor's principal value of largest size. A coupling is the size of eQVzz/h, for the isotope's tabulated quadrupole moment Q (Stone, IAEA, INDC(NDS)-0833, 2021).", "The values leave out spin–orbit coupling.", "The remaining notes are on the crystal's structure and ground state.", "Nearly all the compounds of Ra from which the hull is built are copies of like elements' compounds, so a missing competing phase is likelier than usual."], "values": {"sites": {"Ra": {"Vzz_1e21_V_per_m2": 0.0}, "Nb": {"Vzz_1e21_V_per_m2": 0.0}, "O": {"Vzz_1e21_V_per_m2": 1.63, "asymmetry": 0.0, "Vzz_axis": "along ⟨100⟩ (towards a neighbouring Nb)", "isotope": "17O", "quadrupole_coupling_size_MHz": 1.01, "highest_NQR_line_MHz": 0.302}}}, "structure": {"cell": {"a": 4.145}, "sites": [["Ra", "1a", 0, 0, 0], ["Nb", "1b", 0.5, 0.5, 0.5], ["O", "3c", 0, 0.5, 0.5]], "relaxed_in": "r²SCAN", "starting_structure": "a guess, made by putting other elements into another crystal's structure, with its cell estimated from like compounds, by learned potentials and a fit to DFT's volumes"}, "ground_state": {"method": "r²SCAN", "program": "dft", "energy_above_hull_meV_per_atom": 0, "magnetic_order": "none"}, "notes_on_the_results": {"notes": ["Among the atoms of O, Vzz lies along 3 different directions.", "By Löwdin's projections, O's p orbital along the axis of Vzz holds 1.62 electrons, and the two across it 1.66 each on average. These counts move charge from anions to cations, so they compare only between sites with like neighbours, and to about 0.03 electron. In our tests an imbalance of under 0.2 electron followed the gradient poorly."]}, "run_times": {"this_property": ["r²SCAN single point with electric field gradients, 2 runs (5 atoms): 15 s (2,916 k-points) and 26 s (5,488 k-points) on 4 vCPUs (Intel Xeon).", "r²SCAN single point (5 atoms, 1,372 k-points): 13 s on 4 vCPUs (Intel Xeon).", "Together these used 3.6 vCPU-minutes."]}}